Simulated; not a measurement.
{"formula": "Ag2TeO3", "space_group": "P2_1/c", "property": "doping limits", "method": {"name": "r²SCAN supercells of the charged native defects, at one k-point, corrected for their size, and set against HSE06's band edges", "program": "VASP 6.6.1, with our DFT code for the band edges and the permittivity, and pydefect 0.10.1 for the correction", "known_error": "Where two crystals' limits differed by 0.75 eV or more, the one with the lower value had reached the higher measured carrier density in 26 of 26 p-type pairs, mostly against three oxides, and 36 of 47 n-type ones, and in wide gaps the limits can be too hopeful by 0.7 eV or more."}, "notes": ["The limits are from vacancies of Ag, Te and O; the vacancy of a whole TeO₃ ion; interstitial Ag, Te and O; the antisites O on Ag, O on Te, Ag on O, Te on O, Te on Ag and Ag on Te. Net charges are in brackets, with any spin. With its electrons paired, each is taken at its usual charges, or, if it has none, at growing charges of both signs, up to one that is too great for it, and beyond 4 only as far as its ions' full charges lead. Unpaired electrons are tried where one of those states has a level for them. A listed state needn't be the defect's stable one anywhere in the gap, and at a high charge may include carriers that the host traps beside it. No molecular ion was calculated as an interstitial. The supercell has 96 atoms, and its images lie 11.8 Å apart. There, at one mean-value k-point, away from Γ, VASP relaxed 132 defect structures with PBEsol, and then, with r²SCAN, each defect's best at each charge that it held. A relaxation stops, often at its first step in the second functional, once it is predicted to gain under 4 meV more in the first or 8 meV in the second, and that gain is counted. One that runs out of steps may have up to 50 meV left. The size correction (after Kumagai and Oba) uses a static permittivity of 10.0 to 13.6 by axis.", "A limit is the Fermi level at which the first of these native defects costs nothing, and says nothing of whether a dopant dissolves or is shallow.", "The remaining notes are on the crystal's structure and ground state.", "r²SCAN puts Cu's and Ag's filled d levels too high, so such a compound's gap is typically 0.8 to 1.5 eV too narrow, and can close."], "caution": "Some of these results are doubtful; see the notes after them.", "structure": {"cell": {"a": 4.912, "b": 10.467, "c": 7.149, "beta": 93.43}, "sites": [["Ag", "4e", 0.2635, 0.0737, 0.3861], ["Ag", "4e", 0.2625, 0.7521, 0.8867], ["Te", "4e", 0.2427, 0.0978, 0.8642], ["O", "4e", 0.1409, 0.611, 0.6277], ["O", "4e", 0.2424, 0.531, 0.1799], ["O", "4e", 0.2753, 0.2377, 0.6997]], "relaxed_in": "r²SCAN", "starting_structure": "a measured one from the Crystallography Open Database"}, "values": {"host_band_gap_eV": 3.12, "p_type_limit_above_valence_band_eV": null, "n_type_limit_below_conduction_band_eV": 1.4, "growth_for_these_limits": "the only one that competing phases leave"}, "ground_state": {"method": "r²SCAN", "program": "our DFT code", "energy_above_hull_meV_per_atom": 32, "magnetic_order": "none"}, "notes_on_the_results": {"notes": ["Aligned by the mean electrostatic potential, HSE06's valence-band top lies 0.80 eV below r²SCAN's, and its conduction-band bottom 0.32 eV above r²SCAN's, whose gap is 2.00 eV with the supercell's settings. These values leave out spin–orbit coupling, which narrows the ground state's gap by 0.03 eV. The chemical potentials are bounded by the crystal's competing phases, calculated in our DFT code with r²SCAN at 0 K, and by O₂ at 1000 K and 1 bar, with free energies from CODATA and the NIST-JANAF tables. Any lower form of its own formula is ignored. These energies put the crystal 32 meV per atom above its competing phases of other formulas, so it is taken as level with them, which narrows the chemical potentials' range or fixes them.", "p-type limit: not settled, since the atoms didn't settle around one form of Ag on O (3+) and the whole cell rearranged around one form of the O vacancy (2+), interstitial Te (6+), interstitial Te (4+) and Te on Ag (5+), which might pin first. The structures that did settle put it at 0.55 eV or more, counted from the valence-band top into the gap. With the Fermi level at that value, interstitial Ag (+) costs nothing. This is with chemical potentials, counted from the elements at 0 K, of −0.01 eV for Ag, −1.50 eV for Te and −0.84 eV for O, in equilibrium with solid TeO₂ from the Materials Project, solid Ag₁₃O₆Te (structure by analogy) and solid AgTeO₃ from the Materials Project. By these energies the crystal can't form from O₂ at 1000 K and 1 bar (−1.10 eV for O). The limit depends on how stable solid Ag₁₃O₆Te really is, for which only a predicted structure was used.", "In that growth, with the Fermi level at the valence-band top, the formation energies, in the order in which the donors would pin it, are −0.55 eV for interstitial Ag (+), −1.24 eV for Ag on O (3+), −1.05 eV for Te on Ag (3+), −0.52 eV for Ag on O (2+, spin 1/2), −0.19 eV for the TeO₃ vacancy (2+), −0.18 eV for the O vacancy (2+), 0.50 eV for Te on Ag (2+, spin 1/2), 0.25 eV for Ag on O (+), 0.88 eV for Te on O (2+), 0.53 eV for the O vacancy (+, spin 1/2), 4.15 eV for Te on O (4+), 1.55 eV for Te on O (+, spin 1/2), 2.15 eV for O on Ag (+) and 4.47 eV for O on Te (+, spin 1/2). Where a defect costs more at a greater charge, by these energies it never takes that charge with the Fermi level in the gap. For O on Te (4+), a lower form of Te on O (4+) and Te on O (3+) there is only a rough estimate from PBEsol, by which each would pin the Fermi level later. Interstitial Ag (+) has 2 O at 2.11 Å, and one Ag atom has moved 1.4 Å away from it.", "n-type limit: 1.40 eV, counted from the conduction-band bottom into the gap. With the Fermi level there, the Ag vacancy (−) costs nothing. This is in the same growth. The limit depends on how stable solid Ag₁₃O₆Te really is, for which only a predicted structure was used.", "In that growth, with the Fermi level at the conduction-band bottom, the formation energies, in the order in which the acceptors would pin it, are −1.40 eV for the Ag vacancy (−), −2.61 eV for the Te vacancy (4−), −1.91 eV for Ag on Te (3−), −0.98 eV for interstitial O (2−), −1.47 eV for the Te vacancy (3−, spin 1/2), −0.57 eV for Ag on Te (2−, spin 1/2), 0.51 eV for interstitial O (−, spin 1/2), 1.09 eV for O on Ag (−) and 2.35 eV for Ag on O (−). For a lower form of interstitial O (2−), O on Ag (3−), O on Te (2−), O on Te (4−), O on Te (6−), a lower form of Ag on O (−), Ag on O (3−), Ag on O (2−), Ag on Te (4−), Te on O (2−) and Te on O (4−) there is only a rough estimate from PBEsol, by which each would pin the Fermi level later. Around the Ag vacancy (−), its 5 nearest O (at first 2.35 to 2.71 Å away) move by up to 0.3 Å outwards.", "HSE06 often falls short in a gap this wide. DD-RSH-CAM, a hybrid whose exact exchange follows the crystal's screening in r²SCAN, puts the band edges 4.1 eV apart, by our DFT code and without spin–orbit coupling. In oxides that is often 0.5 eV or more too wide. With its edges in place of HSE06's, the same defects would give an n-type limit of 1.59 eV. In our tests on four oxides and nitrides, published n-type limits lay within about 0.2 eV of DD-RSH-CAM's, and three p-type ones between the two hybrids'.", "O on Ag (3+), O on Ag (2+), O on Te (2+), O on Te (3+), Te on O (6+) and Te on O (5+) are left out, since each doesn't hold that charge here, and takes electrons from the valence band or from distant atoms. Whether a defect holds a charge was tested only in PBEsol or r²SCAN, so a state that is left out might be held with the Fermi level between r²SCAN's band edge and HSE06's. A hole or an electron in a wide orbital that is made of a band's own states is taken to move with that band's edge from r²SCAN to HSE06. The formation energies above include that change, which is 0.80 eV for O on Te (+, spin 1/2) and 3.20 eV for Te on O (4+)."]}, "run_times": {"this_property": ["Our DFT code, r²SCAN single point (24 atoms, 36 k-points): 12 s on 4 vCPUs (AMD EPYC 9R45).", "Our DFT code, HSE06 single point with band energies (24 atoms, 45 k-points, bands at 1 k-point): 5.6 min on 16 vCPUs (AMD EPYC).", "Our DFT code, r²SCAN single point with band energies (24 atoms, 72 k-points, bands at 4 k-points): 14 s on 16 vCPUs (AMD EPYC).", "Our DFT code, r²SCAN DFPT Γ-point phonons, permittivity and Born charges with their ground state (24 atoms, 48 k-points, further k-points of its own for the field's response): 2.0 min on 16 vCPUs (Intel Xeon).", "pydefect, finite-size charge corrections, 159 runs: 2 to 3 s each on 4 vCPUs, summing to 5.8 min.", "Our DFT code, r²SCAN DFPT permittivity and Born charges with their ground state (24 atoms, 48 k-points, further k-points of its own for the field's response): 29 s on 16 vCPUs (AMD EPYC).", "Our DFT code, RPA@r²SCAN dielectric matrix at one q-point with its ground state (24 atoms, 2 k-points, 1,530 empty bands, 150 eV screening cutoff): 53 s on 16 vCPUs (AMD EPYC).", "Our DFT code, DD-RSH-CAM single point (24 atoms, 45 k-points): 5.6 min on 16 vCPUs (AMD EPYC).", "Our DFT code, DD-RSH-CAM's screened stand-in single point with band energies (24 atoms, 45 k-points, bands at 1 k-point): 6.9 min on 16 vCPUs (AMD EPYC).", "Its runs, timed or not, include those on the perfect crystal, and any on an element, but not those behind its hull of competing phases."]}}